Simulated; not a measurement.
{"formula": "Sr3La2CoFe4O15", "space_group": "R-3m", "property": "magnetocrystalline anisotropy and orbital moments", "method": {"name": "r²SCAN with spin–orbit coupling, by second variation with a local stand-in for r²SCAN's exchange–correlation kernel in the spins' response", "program": "dft", "known_error": "On 20 ferromagnetic metals in our tests, given their measured structures and orders, it had the measured easy direction for 15 and the anisotropy constant within a factor of two for 10, but another order can reverse its sign."}, "notes": ["The finest k-mesh has 1,568 points, with 160 empty bands and a smearing of 0.1 eV.", "An element's sites are numbered as they come in the structure.", "The remaining notes are on the crystal's structure and ground state.", "r²SCAN+U can choose the wrong magnetic order, or give one to a crystal that really has none."], "caution": "The crystal's structure or ground state is in some doubt; see the notes after the results.", "values": {"anisotropy_constant_MJ_per_m3": null}, "structure": {"cell": {"a": 5.464, "c": 33.501}, "sites": [["Sr", "3a", 0, 0, 0], ["Sr", "6c", 0, 0, 0.1989], ["La", "6c", 0, 0, 0.4019], ["Co", "3b", 0, 0, 0.5], ["Fe", "6c", 0, 0, 0.1012], ["Fe", "6c", 0, 0, 0.3], ["O", "9e", 0.5, 0, 0], ["O", "18h", 0.1629, 0.8371, 0.5347], ["O", "18h", 0.1665, 0.8335, 0.733]], "relaxed_in": "r²SCAN+U (U = 2.3 eV on Co and 2.5 eV on Fe)", "starting_structure": "a calculated one from the Materials Project"}, "ground_state": {"method": "r²SCAN+U", "program": "dft", "energy_above_hull_meV_per_atom": 8, "magnetic_order": "ferromagnetic"}, "notes_on_the_results": {"notes": ["None of the figures below is given as a value, since it is an oxide or a halide that comes out as a metal, which is often false and then spoils the anisotropy.", "Spin–orbit coupling is added to the collinear state by second variation. In r²SCAN the spin moments within atomic spheres are Co 0.94, Fe1 3.36, Fe2 3.33, O1 0.14, O2 0.10, O3 0.12 μB. This calculation leaves out the U, so its moments and gap differ from the ground state's. The net spin moment gives μ₀M = 0.70 T. The magnetic atoms are taken to be those of Co, Fe1 and Fe2.", "The easy axis comes out as c. Spins at right angles to it, along a, cost 0.0397 meV per magnetic atom more, so K = 0.110 MJ/m³, to within about 0.051 from the k-points and their smearing.", "Orbital moments within atomic spheres, in second variation, with the spins along c and then along a, and positive where parallel to the atom's spin: Co 0.067 and 0.062; Fe1 0.015 and 0.014; Fe2 0.012 and 0.011; O2 0.002 and 0.002 μB.", "The remaining notes are on the crystal's structure and ground state.", "The Co and Fe ions lie on a symmetry axis and, by a rough count from the net moment, may have their d level partly filled, and no run started from a Jahn–Teller distortion that alternates from ion to ion. So r²SCAN+U could have missed a gap that needs such a distortion, or an order of the orbitals or charges.", "The crystal comes out as a metal with its U, which suits insulators: a U favours moments, and an order of charges or orbitals that would open a gap can be missed."]}, "run_times": {"this_property": ["r²SCAN single point with force-theorem magnetic anisotropy, 2 runs (25 atoms, 196 k-points, spin-polarised): 79 s and 3.3 min (1,568-point k-mesh for the non-self-consistent bands) on 16 vCPUs (AMD EPYC).", "pymatgen, Ewald sums of magnetic dipoles: 1 s on 4 vCPUs (AMD EPYC).", "Together these used 74 vCPU-minutes."]}}